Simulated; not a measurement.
{"formula": "Cs2RbCoH6", "space_group": "Fm-3m", "property": "effective masses", "method": {"name": "r²SCAN without spin–orbit coupling or phonons, as the bare bands' conductivity masses, averaged over each edge's carriers at 300 K", "program": "The DFT code and BoltzTraP2 26.3.1"}, "notes": ["The distance to the next band is the least at one k-point, among the states within 0.1 eV of the edge.", "Spin–orbit coupling splits a degenerate valence top, and in our tests on nine cubic crystals made the holes' density-of-states mass 1.8 times lighter.", "Values are capped at 50 mₑ. A heavier mass is only rough, and the interpolation's noise can make it far too light.", "The remaining notes are on the crystal's structure and ground state.", "The gap in r²SCAN is typically 20 to 30% too narrow, by our tests."], "caution": "Some of these results are doubtful; see the notes after them.", "structure": {"cell": {"a": 8.766}, "sites": [["Cs", "8c", 0.25, 0.25, 0.25], ["Rb", "4a", 0, 0, 0], ["Co", "4b", 0.5, 0.5, 0.5], ["H", "24e", 0.321, 0, 0]], "relaxed_in": "r²SCAN", "starting_structure": "a calculated one from the Alexandria database"}, "values": {"electron_mass_mₑ": 1.0, "electron_density_of_states_mass_mₑ": 3.2, "effective_density_of_conduction_states_at_300_K_per_cm3": 1.5e+20, "conduction_bottom_at": "X", "distance_to_the_next_conduction_band_eV": 0.65, "hole_mass_mₑ": "over 50", "hole_density_of_states_mass_mₑ": 48, "effective_density_of_valence_states_at_300_K_per_cm3": 8.5e+21, "valence_top_at": "Γ", "distance_to_the_next_valence_band_eV": 0.0}, "ground_state": {"method": "r²SCAN", "program": "dft", "energy_above_hull_meV_per_atom": 0, "magnetic_order": "none"}, "notes_on_the_results": {"notes": ["Holes, whose edge lies at Γ: 60 mₑ in all directions. Their density-of-states mass, with all bands and valleys, is 48.4 mₑ. Three bands meet at the edge, to within 5 meV.", "The gap of these bands, 2.32 eV, is well under HSE06's with spin–orbit coupling, 4.18, but HSE06 can overstate the gaps of such compounds, so either may be the nearer."], "on_the_method": {"known_error": "We have no test on bands as narrow as its holes', whose masses depend strongly on the functional, and whose real carriers often hop as small polarons."}}, "run_times": {"this_property": ["r²SCAN single point with band energies, 3 runs (10 atoms, 4×4×4 k-mesh): from 5 s (bands at 20 k-points) to 7 s (bands at 111 k-points) on 4 vCPUs, summing to 17 s.", "r²SCAN single point with band energies, 3 runs (10 atoms, 4×4×4 k-mesh): from 4 s (bands at 160 k-points) to 9 s (bands at 320 k-points) on 16 vCPUs, summing to 18 s.", "BoltzTraP2, band interpolation and Boltzmann transport (10 atoms, 5 bands, 280 irreducible k-points): 15 s on 4 vCPUs (AMD EPYC).", "Together these used 6.9 vCPU-minutes."]}}